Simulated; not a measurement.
{"formula": "K2Zr(IO3)6", "space_group": "R-3", "property": "Seebeck coefficient against doping and temperature", "of": {"carriers": "holes"}, "method": {"name": "Boltzmann equation at a constant relaxation time, on r²SCAN's bands with spin–orbit coupling", "program": "The DFT code and BoltzTraP2 26.3.1", "known_error": "In our only tests with gaps over 1 eV in r²SCAN, on three oxides and TiCoSb, whose gaps reach 2.2 eV, it fell short of all 14 measured coefficients, typically by a third."}, "notes": ["BoltzTraP2 interpolated the bands from 60 k-points that symmetry leaves distinct, and misses further points near the edges by about 3 meV.", "Each mass is that of one parabolic band with as many holes and the same conductivity or Seebeck coefficient.", "The values without an axis are for grains of all orientations side by side.", "While one sign of carrier conducts, the coefficient depends on how the relaxation time changes with energy, and not on its length. The second set of values has scattering in proportion to the density of states, which in doped crystals missed measurements by more, nearly always falling short, and sometimes had the wrong sign.", "The highest power factor is sought among the dopings of 10¹⁷ to 10²¹ per cm³ that give the coefficient the carriers' own sign, and leave the Fermi level within 0.5 eV of the gap.", "Doping only moves the Fermi level in the static crystal's bands, which is crude at 10²¹ per cm³. Phonon drag and polarons are left out, and whether the crystal can be so doped or so heated isn't calculated.", "The remaining notes are on the crystal's structure and ground state.", "The gap in r²SCAN is typically 20 to 30% too narrow, by our tests."], "values": {"net_doping_per_cm3": [1e+18, 1e+19, 1e+20, 1e+21], "seebeck_coefficient_microvolt_per_K": {"300 K": [658, 460, 264, 86], "600 K": [725, 527, 329, 134], "900 K": [768, 570, 372, 177]}, "seebeck_coefficient_with_scattering_by_density_of_states_microvolt_per_K": {"300 K": [604, 406, 212, 42], "600 K": [682, 484, 287, 96], "900 K": [729, 531, 333, 139]}, "seebeck_coefficient_by_axis_microvolt_per_K": {"a": {"300 K": [675, 477, 282, 107], "600 K": [744, 546, 348, 152], "900 K": [783, 585, 386, 190]}, "c": {"300 K": [644, 446, 249, 63], "600 K": [705, 507, 308, 111], "900 K": [749, 550, 352, 158]}}, "conductivity_over_relaxation_time_1e18_per_ohm_m_s": {"300 K": [0.0066, 0.066, 0.65, 4.9], "600 K": [0.0043, 0.043, 0.42, 3.4], "900 K": [0.0029, 0.029, 0.29, 2.5]}, "conductivity_over_relaxation_time_by_axis_1e18_per_ohm_m_s": {"a": {"300 K": [0.0045, 0.045, 0.44, 3.9], "600 K": [0.0034, 0.034, 0.33, 2.9], "900 K": [0.0025, 0.025, 0.25, 2.2]}, "c": {"300 K": [0.011, 0.11, 1.1, 7.0], "600 K": [0.0062, 0.061, 0.6, 4.4], "900 K": [0.0038, 0.038, 0.38, 3.0]}}, "fermi_level_below_the_valence_band_top_eV": {"300 K": [-0.14, -0.08, -0.02, 0.07], "600 K": [-0.34, -0.22, -0.1, 0.04], "900 K": [-0.56, -0.38, -0.2, -0.01]}, "conductivity_mass_in_electron_masses": {"300 K": [4.2, 4.3, 4.4, 5.7], "600 K": [6.6, 6.6, 6.7, 8.3], "900 K": [9.6, 9.6, 9.7, 11]}, "seebeck_mass_in_electron_masses": {"300 K": [3.6, 3.6, 3.5, 3.0], "600 K": [3.0, 3.0, 3.0, 2.6], "900 K": [2.8, 2.8, 2.8, 2.6]}, "highest_power_factor_over_relaxation_time_1e10_W_per_m_K2_s": {"300 K": 5.6, "600 K": 7.0, "900 K": 7.8}, "doping_at_that_power_factor_per_cm3": {"300 K": 3e+20, "600 K": 5e+20, "900 K": 8e+20}, "seebeck_coefficient_at_that_power_factor_microvolt_per_K": {"300 K": 171, "600 K": 192, "900 K": 193}, "gap_of_these_bands_eV": 3.81}, "structure": {"cell": {"a": 11.453, "c": 11.488}, "sites": [["K", "6c", 0, 0, 0.3277], ["Zr", "3a", 0, 0, 0], ["I", "18f", 0.0094, 0.3936, 0.7814], ["O", "18f", 0.0498, 0.5772, 0.3555], ["O", "18f", 0.0538, 0.1625, 0.1115], ["O", "18f", 0.0738, 0.552, 0.1166]], "relaxed_in": "r²SCAN", "starting_structure": "a calculated one from the Materials Cloud three-dimensional crystals database, as copied in the data set Massive Atomic Diversity"}, "ground_state": {"method": "r²SCAN", "program": "dft", "energy_above_hull_meV_per_atom": 0, "magnetic_order": "none"}, "notes_on_the_results": {"notes": ["The bands have a gap of 3.81 eV, against a gap of 3.86 eV without spin–orbit coupling.", "Within 0.3 eV of their top, the valence bands have maxima at Γ (one valley)."]}, "run_times": {"this_property": ["r²SCAN+SOC single point with band energies, 2 runs (27 atoms, 3×3×3 k-mesh): 21 s (bands at 19 k-points) and 90 s (bands at 81 k-points) on 16 vCPUs (Intel Xeon).", "BoltzTraP2, band interpolation and Boltzmann transport (27 atoms, 24 bands, 60 irreducible k-points): 5 s on 4 vCPUs (Intel Xeon).", "BoltzTraP2, band interpolation and search for valleys (27 atoms, 24 bands, 60 irreducible k-points): 2 s on 4 vCPUs (Intel Xeon).", "Together these used 30 vCPU-minutes."]}}